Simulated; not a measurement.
{"formula": "Mg3Pd2Ga3", "space_group": "Cmcm", "property": "plasma frequency and Fermi velocity", "method": {"name": "r²SCAN", "program": "The DFT code and BoltzTraP2 26.3.1", "known_error": "In our tests on 28 metals, its plasma frequencies missed the measured ones by 13% in the median and were mostly too high, most of all in the magnets Fe and FeSn, at 1.7 and 2.6 times the measured."}, "notes": ["BoltzTraP2 interpolated the bands from 2320 irreducible k-points. The sums over the Fermi surface are at 300 K, without spin–orbit coupling. The plasma frequency is Drude's, unscreened. All electrons are taken to have one mean free path λ, which isn't calculated. Correlations that make electrons heavier are left out."], "structure": {"cell": {"a": 4.231, "b": 9.791, "c": 13.723}, "sites": [["Mg", "4c", 0, 0.1541, 0.25], ["Mg", "8f", 0, 0.425, 0.1104], ["Pd", "8f", 0, 0.2875, 0.6065], ["Ga", "4c", 0, 0.8685, 0.25], ["Ga", "8f", 0, 0.1203, 0.0384]], "relaxed_in": "r²SCAN", "starting_structure": "a calculated one from the Alexandria database"}, "values": {"plasma_frequency_eV": 5.98, "rms_fermi_velocity_1e5_m_per_s": 8.72, "resistivity_times_mean_free_path_1e-16_ohm_m2": 12.6, "lowest_plasma_frequency_eV": 4.76, "highest_plasma_frequency_eV": 6.58, "resistivity_times_mean_free_path_along_best_axis_1e-16_ohm_m2": 10.7, "resistivity_times_mean_free_path_along_worst_axis_1e-16_ohm_m2": 18.6}, "ground_state": {"method": "r²SCAN", "program": "dft", "energy_above_hull_meV_per_atom": 31, "magnetic_order": "none"}, "notes_on_the_results": {"notes": ["The plasma frequency is 6.58 eV along c, 6.44 along a and 4.76 along b, with a root mean square of 5.98. On their own k-mesh, these sums have 0.32 states per eV and atom at the Fermi level.", "The resistivity times λ is 10.7 × 10⁻¹⁶ Ω m² along a, 11.0 along c and 18.6 along b, with a harmonic mean of 12.6."]}, "run_times": {"this_property": ["r²SCAN single point with band energies, 10 runs (16 atoms, 160 k-points): from 18 s (bands at 363 k-points) to 81 s (bands at 1,160 k-points) on 16 vCPUs, summing to 6.8 min.", "BoltzTraP2, band interpolation and Boltzmann transport, 5 runs (16 atoms): from 5 s (8 bands, 60 irreducible k-points) to 39 s (9 bands, 2,320 irreducible k-points) on 4 vCPUs (AMD EPYC), summing to 68 s.", "Together these used 1.9 vCPU-hours."]}}